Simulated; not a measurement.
{"series": "infrared bands: on Si(100)-(2×1), with one H on each dimer atom: Si(nPr)L₃ binds at Si–H and loses L as HL", "what_changes": "the ligand L", "about": "These values are gathered from the members' own records, and the series may have further members that aren't given here. A pair of members is compared in the methods that have both. The methods disagree on it if two put it in opposite orders, each by more than any stated margin, and it's otherwise too close to tell if one is within that margin. Signs are counted likewise. A percentage is null where the mean size is within the margin. Agreement between methods doesn't show that they're right.", "quantities": [{"quantity": "the harmonic wavenumber of the mean C–H stretch of CH₃ on C, after the step, in cm⁻¹", "methods_and_checks": ["Plane-wave PAW DFT on slabs in VASP 6.6.1, with each method's force constants at its own minimum, for the atoms around the named group alone. In the quantity's name, M stands for an added group's central atom, A for one of the face's own atoms other than C, N, O or a chalcogen, and Hal for a halogen. A mean is over r²SCAN+rVV10's modes of that motion, by our code's assignment, whatever their phase or intensity, so neither it nor a highest mode need be where a member's band peaks. The other methods' modes are matched to those. Anharmonicity, which these values lack, lowers a stretch of H by about 4%, or more if it's hydrogen-bonded. Against 31 measured bands of groups on semiconductors, r²SCAN+rVV10's wavenumbers (with anharmonicity for stretches of H, and otherwise harmonic) are a median 0.6% off, or 12 cm⁻¹, with 12 too high. 30 are within 6%, and the worst is 7% off. Of 23 differences of 20 cm⁻¹ or more between like bands, 23 have the right sign, and their median error is 30%. That passed our marks, which were a median of 2.5%, nine in ten within 6%, four signs in five, and differences to 50%."], "members": [{"member": "Cl", "r²SCAN+rVV10": 3064.0, "rev-vdW-DF2": 2981.0, "PBEsol": 2993.0}, {"member": "OMe", "r²SCAN+rVV10": 3060.0, "rev-vdW-DF2": 2975.0, "PBEsol": 2993.0}], "agreement": {"margin": 10.0, "all methods": {"on_each_member's_sign": {"agree": 2, "disagree": 0}, "on_each_pair's_order": {"agree": 0, "disagree": 0, "too_close_to_tell": 1}}, "rev-vdW-DF2 against r²SCAN+rVV10": {"on_each_member's_sign": {"agree": 2, "disagree": 0}, "on_each_pair's_order": {"agree": 0, "disagree": 0, "too_close_to_tell": 1}, "mean_difference": -84.0, "mean_absolute_difference_as_percent_of_the_mean_size": 2.7, "mean_absolute_difference_in_changes_between_members_as_percent_of_their_mean_size": null}, "PBEsol against r²SCAN+rVV10": {"on_each_member's_sign": {"agree": 2, "disagree": 0}, "on_each_pair's_order": {"agree": 0, "disagree": 0, "too_close_to_tell": 1}, "mean_difference": -69.0, "mean_absolute_difference_as_percent_of_the_mean_size": 2.3, "mean_absolute_difference_in_changes_between_members_as_percent_of_their_mean_size": null}}}, {"quantity": "the harmonic wavenumber of the mean C–H stretch of CH₂ on two C, after the step, in cm⁻¹", "methods_and_checks": ["Plane-wave PAW DFT on slabs in VASP 6.6.1, with each method's force constants at its own minimum, for the atoms around the named group alone. In the quantity's name, M stands for an added group's central atom, A for one of the face's own atoms other than C, N, O or a chalcogen, and Hal for a halogen. A mean is over r²SCAN+rVV10's modes of that motion, by our code's assignment, whatever their phase or intensity, so neither it nor a highest mode need be where a member's band peaks. The other methods' modes are matched to those. Anharmonicity, which these values lack, lowers a stretch of H by about 4%, or more if it's hydrogen-bonded. Against 31 measured bands of groups on semiconductors, r²SCAN+rVV10's wavenumbers (with anharmonicity for stretches of H, and otherwise harmonic) are a median 0.6% off, or 12 cm⁻¹, with 12 too high. 30 are within 6%, and the worst is 7% off. Of 23 differences of 20 cm⁻¹ or more between like bands, 23 have the right sign, and their median error is 30%. That passed our marks, which were a median of 2.5%, nine in ten within 6%, four signs in five, and differences to 50%."], "members": [{"member": "Cl", "r²SCAN+rVV10": 3013.0, "rev-vdW-DF2": 2931.0, "PBEsol": 2946.0}, {"member": "OMe", "r²SCAN+rVV10": 3008.0, "rev-vdW-DF2": 2925.0, "PBEsol": 2937.0}], "agreement": {"margin": 10.0, "all methods": {"on_each_member's_sign": {"agree": 2, "disagree": 0}, "on_each_pair's_order": {"agree": 0, "disagree": 0, "too_close_to_tell": 1}}, "rev-vdW-DF2 against r²SCAN+rVV10": {"on_each_member's_sign": {"agree": 2, "disagree": 0}, "on_each_pair's_order": {"agree": 0, "disagree": 0, "too_close_to_tell": 1}, "mean_difference": -82.5, "mean_absolute_difference_as_percent_of_the_mean_size": 2.7, "mean_absolute_difference_in_changes_between_members_as_percent_of_their_mean_size": null}, "PBEsol against r²SCAN+rVV10": {"on_each_member's_sign": {"agree": 2, "disagree": 0}, "on_each_pair's_order": {"agree": 0, "disagree": 0, "too_close_to_tell": 1}, "mean_difference": -69.0, "mean_absolute_difference_as_percent_of_the_mean_size": 2.3, "mean_absolute_difference_in_changes_between_members_as_percent_of_their_mean_size": null}}}, {"quantity": "the harmonic wavenumber of the mean C–H stretch of CH₂ on C and M, after the step, in cm⁻¹", "methods_and_checks": ["Plane-wave PAW DFT on slabs in VASP 6.6.1, with each method's force constants at its own minimum, for the atoms around the named group alone. In the quantity's name, M stands for an added group's central atom, A for one of the face's own atoms other than C, N, O or a chalcogen, and Hal for a halogen. A mean is over r²SCAN+rVV10's modes of that motion, by our code's assignment, whatever their phase or intensity, so neither it nor a highest mode need be where a member's band peaks. The other methods' modes are matched to those. Anharmonicity, which these values lack, lowers a stretch of H by about 4%, or more if it's hydrogen-bonded. Against 31 measured bands of groups on semiconductors, r²SCAN+rVV10's wavenumbers (with anharmonicity for stretches of H, and otherwise harmonic) are a median 0.6% off, or 12 cm⁻¹, with 12 too high. 30 are within 6%, and the worst is 7% off. Of 23 differences of 20 cm⁻¹ or more between like bands, 23 have the right sign, and their median error is 30%. That passed our marks, which were a median of 2.5%, nine in ten within 6%, four signs in five, and differences to 50%."], "members": [{"member": "Cl", "note": "Here it's the mean C–H stretch of CH₂ on C and Si.", "r²SCAN+rVV10": 3015.0, "rev-vdW-DF2": 2933.0, "PBEsol": 2949.0}, {"member": "OMe", "note": "Here it's the mean C–H stretch of CH₂ on C and Si.", "r²SCAN+rVV10": 3013.0, "rev-vdW-DF2": 2931.0, "PBEsol": 2947.0}], "agreement": {"margin": 10.0, "all methods": {"on_each_member's_sign": {"agree": 2, "disagree": 0}, "on_each_pair's_order": {"agree": 0, "disagree": 0, "too_close_to_tell": 1}}, "rev-vdW-DF2 against r²SCAN+rVV10": {"on_each_member's_sign": {"agree": 2, "disagree": 0}, "on_each_pair's_order": {"agree": 0, "disagree": 0, "too_close_to_tell": 1}, "mean_difference": -82.0, "mean_absolute_difference_as_percent_of_the_mean_size": 2.7, "mean_absolute_difference_in_changes_between_members_as_percent_of_their_mean_size": null}, "PBEsol against r²SCAN+rVV10": {"on_each_member's_sign": {"agree": 2, "disagree": 0}, "on_each_pair's_order": {"agree": 0, "disagree": 0, "too_close_to_tell": 1}, "mean_difference": -66.0, "mean_absolute_difference_as_percent_of_the_mean_size": 2.2, "mean_absolute_difference_in_changes_between_members_as_percent_of_their_mean_size": null}}}, {"quantity": "the harmonic wavenumber of the mean scissor of CH₂ on C and M, after the step, in cm⁻¹", "methods_and_checks": ["Plane-wave PAW DFT on slabs in VASP 6.6.1, with each method's force constants at its own minimum, for the atoms around the named group alone. In the quantity's name, M stands for an added group's central atom, A for one of the face's own atoms other than C, N, O or a chalcogen, and Hal for a halogen. A mean is over r²SCAN+rVV10's modes of that motion, by our code's assignment, whatever their phase or intensity, so neither it nor a highest mode need be where a member's band peaks. The other methods' modes are matched to those. Anharmonicity, which these values lack, lowers a stretch of H by about 4%, or more if it's hydrogen-bonded. Against 31 measured bands of groups on semiconductors, r²SCAN+rVV10's wavenumbers (with anharmonicity for stretches of H, and otherwise harmonic) are a median 0.6% off, or 12 cm⁻¹, with 12 too high. 30 are within 6%, and the worst is 7% off. Of 23 differences of 20 cm⁻¹ or more between like bands, 23 have the right sign, and their median error is 30%. That passed our marks, which were a median of 2.5%, nine in ten within 6%, four signs in five, and differences to 50%."], "members": [{"member": "Cl", "note": "Here it's the mean scissor of CH₂ on C and Si.", "r²SCAN+rVV10": 1416.0, "rev-vdW-DF2": 1381.0, "PBEsol": 1358.0}, {"member": "OMe", "note": "Here it's the mean scissor of CH₂ on C and Si.", "r²SCAN+rVV10": 1426.0, "rev-vdW-DF2": 1388.0, "PBEsol": 1363.0}], "agreement": {"margin": 10.0, "all methods": {"on_each_member's_sign": {"agree": 2, "disagree": 0}, "on_each_pair's_order": {"agree": 0, "disagree": 0, "too_close_to_tell": 1}}, "rev-vdW-DF2 against r²SCAN+rVV10": {"on_each_member's_sign": {"agree": 2, "disagree": 0}, "on_each_pair's_order": {"agree": 0, "disagree": 0, "too_close_to_tell": 1}, "mean_difference": -36.5, "mean_absolute_difference_as_percent_of_the_mean_size": 2.6, "mean_absolute_difference_in_changes_between_members_as_percent_of_their_mean_size": null}, "PBEsol against r²SCAN+rVV10": {"on_each_member's_sign": {"agree": 2, "disagree": 0}, "on_each_pair's_order": {"agree": 0, "disagree": 0, "too_close_to_tell": 1}, "mean_difference": -60.5, "mean_absolute_difference_as_percent_of_the_mean_size": 4.3, "mean_absolute_difference_in_changes_between_members_as_percent_of_their_mean_size": null}}}, {"quantity": "the harmonic wavenumber of the mean umbrella of CH₃ on C, after the step, in cm⁻¹", "methods_and_checks": ["Plane-wave PAW DFT on slabs in VASP 6.6.1, with each method's force constants at its own minimum, for the atoms around the named group alone. In the quantity's name, M stands for an added group's central atom, A for one of the face's own atoms other than C, N, O or a chalcogen, and Hal for a halogen. A mean is over r²SCAN+rVV10's modes of that motion, by our code's assignment, whatever their phase or intensity, so neither it nor a highest mode need be where a member's band peaks. The other methods' modes are matched to those. Anharmonicity, which these values lack, lowers a stretch of H by about 4%, or more if it's hydrogen-bonded. Against 31 measured bands of groups on semiconductors, r²SCAN+rVV10's wavenumbers (with anharmonicity for stretches of H, and otherwise harmonic) are a median 0.6% off, or 12 cm⁻¹, with 12 too high. 30 are within 6%, and the worst is 7% off. Of 23 differences of 20 cm⁻¹ or more between like bands, 23 have the right sign, and their median error is 30%. That passed our marks, which were a median of 2.5%, nine in ten within 6%, four signs in five, and differences to 50%."], "members": [{"member": "Cl", "r²SCAN+rVV10": 1393.0, "rev-vdW-DF2": 1358.0, "PBEsol": 1335.0}, {"member": "OMe", "r²SCAN+rVV10": 1390.0, "rev-vdW-DF2": 1356.0, "PBEsol": 1333.0}], "agreement": {"margin": 10.0, "all methods": {"on_each_member's_sign": {"agree": 2, "disagree": 0}, "on_each_pair's_order": {"agree": 0, "disagree": 0, "too_close_to_tell": 1}}, "rev-vdW-DF2 against r²SCAN+rVV10": {"on_each_member's_sign": {"agree": 2, "disagree": 0}, "on_each_pair's_order": {"agree": 0, "disagree": 0, "too_close_to_tell": 1}, "mean_difference": -34.5, "mean_absolute_difference_as_percent_of_the_mean_size": 2.5, "mean_absolute_difference_in_changes_between_members_as_percent_of_their_mean_size": null}, "PBEsol against r²SCAN+rVV10": {"on_each_member's_sign": {"agree": 2, "disagree": 0}, "on_each_pair's_order": {"agree": 0, "disagree": 0, "too_close_to_tell": 1}, "mean_difference": -57.5, "mean_absolute_difference_as_percent_of_the_mean_size": 4.1, "mean_absolute_difference_in_changes_between_members_as_percent_of_their_mean_size": null}}}, {"quantity": "the harmonic wavenumber of the highest heavy-atom stretch of CH₃ on C, after the step, in cm⁻¹", "methods_and_checks": ["Plane-wave PAW DFT on slabs in VASP 6.6.1, with each method's force constants at its own minimum, for the atoms around the named group alone. In the quantity's name, M stands for an added group's central atom, A for one of the face's own atoms other than C, N, O or a chalcogen, and Hal for a halogen. A mean is over r²SCAN+rVV10's modes of that motion, by our code's assignment, whatever their phase or intensity, so neither it nor a highest mode need be where a member's band peaks. The other methods' modes are matched to those. Anharmonicity, which these values lack, lowers a stretch of H by about 4%, or more if it's hydrogen-bonded. Against 31 measured bands of groups on semiconductors, r²SCAN+rVV10's wavenumbers (with anharmonicity for stretches of H, and otherwise harmonic) are a median 0.6% off, or 12 cm⁻¹, with 12 too high. 30 are within 6%, and the worst is 7% off. Of 23 differences of 20 cm⁻¹ or more between like bands, 23 have the right sign, and their median error is 30%. That passed our marks, which were a median of 2.5%, nine in ten within 6%, four signs in five, and differences to 50%."], "members": [{"member": "Cl", "r²SCAN+rVV10": 1042.0, "rev-vdW-DF2": 1019.0, "PBEsol": 1029.0}, {"member": "OMe", "r²SCAN+rVV10": 1048.0, "rev-vdW-DF2": 1023.0, "PBEsol": 1029.0}], "agreement": {"margin": 10.0, "all methods": {"on_each_member's_sign": {"agree": 2, "disagree": 0}, "on_each_pair's_order": {"agree": 0, "disagree": 0, "too_close_to_tell": 1}}, "rev-vdW-DF2 against r²SCAN+rVV10": {"on_each_member's_sign": {"agree": 2, "disagree": 0}, "on_each_pair's_order": {"agree": 0, "disagree": 0, "too_close_to_tell": 1}, "mean_difference": -24.0, "mean_absolute_difference_as_percent_of_the_mean_size": 2.3, "mean_absolute_difference_in_changes_between_members_as_percent_of_their_mean_size": null}, "PBEsol against r²SCAN+rVV10": {"on_each_member's_sign": {"agree": 2, "disagree": 0}, "on_each_pair's_order": {"agree": 0, "disagree": 0, "too_close_to_tell": 1}, "mean_difference": -16.0, "mean_absolute_difference_as_percent_of_the_mean_size": 1.5, "mean_absolute_difference_in_changes_between_members_as_percent_of_their_mean_size": null}}}]}